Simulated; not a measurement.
{"material": "amorphous Al₀.₈Zn₀.₂O₁.₄ on monolayer WS₂", "family": "amorphous insulators on monolayer channels", "design": {"channel": "WS2", "host": "Al", "guest": "Zn", "share": 0.2, "nitrogen": 0}, "what": "one cell of amorphous Al₀.₈Zn₀.₂O₁.₄", "formula": "Al44Zn11O77", "method": "Quenched from the melt with the learned potential PET-MAD, which also gave the vibrations, and relaxed with its cell in r²SCAN (our DFT code). The gap with vibrations is from one snapshot, so its difference from the gap at rest is noisy. A gap is at Γ. It passes over one filled level for every 20 anions, and up to as many empty ones that are spread over fewer than ten atoms. Our DFT code is version 0.2.0, and VASP is version 6.6.1, in our patched build r10. PET-MAD gives forces in two ways, as the gradient of its energy and by a quicker direct prediction, which needn't agree with it. This cell was quenched with the gradient, and the glasses in the method's own check against measurements with the direct forces. The optical permittivity is from r²SCAN in VASP.", "check_against_measurements": {"summary": "This method failed its check, against 20 barriers for holes by photoemission on MoS₂ and WS₂ of one or more layers. A change of insulator was 1.31 eV off (root mean square), where 0.5 was allowed and predicting no change gives 1.28. The values were 1.0 eV off, and the worst, one each of TiO₂ and ZnO, 2.5 eV. Three changes of channel on silica were 0.95 eV off, against 0.57. Six conduction edges by internal photoemission were from 0.4 eV too low to 1.4 eV too high. These figures are from before hydrogen was tethered to the anions in the melt. The channel's gap, which the barrier for electrons subtracts, is unchecked, as are the density, the permittivity and the bonds.", "properties": {}}, "caveats": ["By our own rule, a cell is partly crystallised if its cations' strongest Bragg peak is over half a perfect crystal's. Glassy ones have 0.15 to 0.4 of it, and some lie between.", "The hybrid's gaps of these glasses can miss those of real films by about 2 eV either way. Silica's is 9.9 eV against a measured 8.9 (Afanas'ev and Stesmans, 2000)."], "quench_ps": 14.4, "partly_crystallised": false, "density_g_cm3": 3.264, "optical_permittivity_zz": 2.786, "gap_ev": {"r2scan": 3.548, "hse06": 4.699, "dielectric_dependent_pbe0": 6.539, "dielectric_dependent_pbe0_with_vibrations": 6.33}, "cations": {"Al": {"anions_around": 4.318, "median_bond_angstrom": 1.787}, "Zn": {"anions_around": 3.909, "median_bond_angstrom": 1.997}}, "largest_force_left_ev_angstrom": 0.03, "structure_from_learned_potential": {"lattice_angstrom": [[11.721, 0.0, 0.0], [0.0, 11.721, 0.0], [0.0, 0.0, 11.721]], "sites_fractional": [["O", 0.0359, 0.9451, 0.3238], ["Al", 0.8752, 0.9918, 0.0351], ["Al", 0.3453, 0.6031, 0.5869], ["Zn", 0.8493, 0.4775, 0.5256], ["O", 0.4854, 0.0077, 0.0626], ["O", 0.0815, 0.8042, 0.9085], ["O", 0.8053, 0.5865, 0.3812], ["O", 0.3909, 0.0069, 0.2933], ["Al", 0.0763, 0.6166, 0.4224], ["O", 0.0578, 0.2557, 0.0166], ["Al", 0.1115, 0.2525, 0.1617], ["O", 0.6797, 0.4341, 0.561], ["O", 0.3352, 0.732, 0.6649], ["Zn", 0.185, 0.3925, 0.6576], ["O", 0.2641, 0.9662, 0.9886], ["O", 0.7034, 0.2149, 0.4869], ["O", 0.0745, 0.3636, 0.2582], ["Zn", 0.6925, 0.0622, 0.4086], ["Al", 0.0596, 0.3851, 0.4137], ["O", 0.4048, 0.4731, 0.0298], ["O", 0.6672, 0.7824, 0.8529], ["O", 0.2591, 0.2201, 0.1884], ["Zn", 0.1252, 0.3888, 0.9261], ["O", 0.4431, 0.8369, 0.8424], ["O", 0.0162, 0.5311, 0.5346], ["Al", 0.4281, 0.2446, 0.737], ["O", 0.4879, 0.3559, 0.8296], ["O", 0.6772, 0.0274, 0.7738], ["Al", 0.7497, 0.9038, 0.8166], ["Al", 0.6658, 0.5321, 0.3515], ["Al", 0.741, 0.8702, 0.2351], ["Al", 0.5053, 0.4931, 0.7769], ["O", 0.8652, 0.1182, 0.9443], ["O", 0.444, 0.7198, 0.0686], ["Al", 0.0166, 0.133, 0.9513], ["O", 0.5504, 0.1956, 0.6612], ["Al", 0.6088, 0.5693, 0.6035], ["Al", 0.4939, 0.3614, 0.9824], ["O", 0.329, 0.2969, 0.6407], ["Al", 0.2472, 0.2205, 0.5369], ["O", 0.403, 0.2591, 0.0322], ["O", 0.1256, 0.305, 0.522], ["Al", 0.2432, 0.727, 0.2515], ["Al", 0.4841, 0.6893, 0.3785], ["Al", 0.7722, 0.4388, 0.7801], ["O", 0.1779, 0.4906, 0.4081], ["O", 0.246, 0.5813, 0.2168], ["Zn", 0.3697, 0.1033, 0.9862], ["O", 0.2199, 0.9131, 0.7474], ["Al", 0.9406, 0.0543, 0.276], ["O", 0.8503, 0.9737, 0.1794], ["O", 0.4413, 0.9764, 0.6541], ["O", 0.8577, 0.7547, 0.2531], ["Al", 0.79, 0.2801, 0.3808], ["O", 0.2174, 0.5506, 0.6518], ["Al", 0.0131, 0.5534, 0.6879], ["Zn", 0.1148, 0.9589, 0.1602], ["Al", 0.1112, 0.5022, 0.1822], ["Al", 0.9547, 0.7679, 0.8342], ["Al", 0.8286, 0.7396, 0.4102], ["O", 0.8196, 0.515, 0.1497], ["Al", 0.726, 0.4792, 0.0431], ["O", 0.3475, 0.1524, 0.8229], ["O", 0.7918, 0.7763, 0.5581], ["O", 0.6187, 0.3746, 0.062], ["O", 0.196, 0.1117, 0.6289], ["O", 0.8384, 0.143, 0.3364], ["O", 0.4627, 0.5201, 0.6376], ["O", 0.0268, 0.9914, 0.0158], ["Al", 0.9319, 0.8083, 0.6101], ["Al", 0.3859, 0.6124, 0.9833], ["O", 0.326, 0.1889, 0.425], ["O", 0.674, 0.7984, 0.118], ["O", 0.1508, 0.3044, 0.7905], ["O", 0.4925, 0.8208, 0.4601], ["Al", 0.2059, 0.1683, 0.7703], ["O", 0.1707, 0.7986, 0.1409], ["O", 0.052, 0.5937, 0.0693], ["O", 0.2507, 0.6591, 0.9425], ["O", 0.5874, 0.723, 0.6475], ["O", 0.6571, 0.6126, 0.0185], ["O", 0.8763, 0.4931, 0.6931], ["O", 0.6843, 0.3845, 0.3192], ["O", 0.189, 0.4076, 0.0821], ["O", 0.4643, 0.6121, 0.8528], ["Al", 0.3076, 0.5013, 0.3347], ["O", 0.9766, 0.7436, 0.4619], ["Al", 0.091, 0.8575, 0.4301], ["O", 0.6491, 0.5242, 0.7557], ["Al", 0.1535, 0.9432, 0.8908], ["Al", 0.5181, 0.0372, 0.2036], ["O", 0.3762, 0.7759, 0.2964], ["O", 0.7425, 0.2939, 0.7398], ["O", 0.8114, 0.4425, 0.9243], ["O", 0.5668, 0.6155, 0.2589], ["Al", 0.3243, 0.3538, 0.1238], ["O", 0.7031, 0.8185, 0.3768], ["O", 0.0185, 0.5741, 0.2879], ["O", 0.4988, 0.1831, 0.2406], ["O", 0.0435, 0.9103, 0.5711], ["O", 0.3748, 0.5937, 0.4358], ["Zn", 0.4097, 0.874, 0.0037], ["Al", 0.5731, 0.0409, 0.6567], ["Al", 0.3648, 0.8709, 0.7212], ["O", 0.0663, 0.5245, 0.8305], ["Al", 0.6636, 0.2887, 0.6071], ["O", 0.0489, 0.1213, 0.2001], ["Al", 0.5412, 0.7345, 0.7924], ["Al", 0.7402, 0.7464, 0.9833], ["Al", 0.1334, 0.7117, 0.0219], ["O", 0.6437, 0.9913, 0.2645], ["O", 0.9075, 0.3593, 0.4253], ["O", 0.8713, 0.6885, 0.9279], ["Al", 0.3558, 0.1605, 0.2896], ["Al", 0.5767, 0.6839, 0.1262], ["O", 0.1664, 0.7332, 0.3806], ["O", 0.6509, 0.976, 0.5462], ["Al", 0.6386, 0.8237, 0.5227], ["O", 0.003, 0.7043, 0.7034], ["Zn", 0.9448, 0.5406, 0.9515], ["Zn", 0.7622, 0.161, 0.8272], ["Zn", 0.5552, 0.3339, 0.2282], ["O", 0.3892, 0.4011, 0.2573], ["Al", 0.3741, 0.8967, 0.3971], ["Al", 0.8825, 0.6077, 0.2412], ["O", 0.8011, 0.8941, 0.9587], ["O", 0.1047, 0.0817, 0.8413], ["Zn", 0.2209, 0.6548, 0.7815], ["Al", 0.1773, 0.9662, 0.6097], ["O", 0.5969, 0.6127, 0.4601], ["O", 0.8815, 0.8718, 0.7496], ["O", 0.2427, 0.9179, 0.4786]]}, "structure_after_r2scan": {"lattice_angstrom": [[11.74, 0.084, 0.001], [0.084, 11.637, 0.151], [0.001, 0.151, 11.687]], "sites_fractional": [["O", 0.0381, 0.9436, 0.3215], ["Al", 0.8741, 0.9934, 0.0313], ["Al", 0.3462, 0.6071, 0.5884], ["Zn", 0.8612, 0.4761, 0.5261], ["O", 0.4832, 0.0072, 0.0595], ["O", 0.0792, 0.8055, 0.9085], ["O", 0.8049, 0.5807, 0.3853], ["O", 0.39, 0.0067, 0.2878], ["Al", 0.0782, 0.6122, 0.4269], ["O", 0.06, 0.2575, 0.009], ["Al", 0.1146, 0.2535, 0.1535], ["O", 0.6707, 0.4428, 0.5414], ["O", 0.3352, 0.7371, 0.6636], ["Zn", 0.179, 0.3968, 0.6382], ["O", 0.2563, 0.9694, 0.9935], ["O", 0.7081, 0.2146, 0.4858], ["O", 0.0734, 0.3604, 0.2515], ["Zn", 0.6952, 0.0597, 0.4044], ["Al", 0.0627, 0.377, 0.4027], ["O", 0.4066, 0.4701, 0.0323], ["O", 0.6626, 0.7837, 0.8607], ["O", 0.2598, 0.2203, 0.1912], ["Zn", 0.126, 0.3904, 0.9193], ["O", 0.4354, 0.8369, 0.8468], ["O", 0.0248, 0.5305, 0.5469], ["Al", 0.4263, 0.2476, 0.7347], ["O", 0.4878, 0.3544, 0.8304], ["O", 0.6725, 0.0295, 0.7725], ["Al", 0.7448, 0.9039, 0.8181], ["Al", 0.6635, 0.5216, 0.3807], ["Al", 0.7425, 0.871, 0.233], ["Al", 0.5062, 0.4937, 0.7785], ["O", 0.8622, 0.123, 0.9402], ["O", 0.4447, 0.7159, 0.0731], ["Al", 0.0133, 0.1373, 0.9451], ["O", 0.5487, 0.2008, 0.6567], ["Al", 0.6095, 0.5804, 0.6091], ["Al", 0.4956, 0.3573, 0.9842], ["O", 0.3274, 0.2991, 0.6353], ["Al", 0.2537, 0.2164, 0.5333], ["O", 0.4018, 0.257, 0.0322], ["O", 0.1281, 0.2945, 0.5106], ["Al", 0.2425, 0.7266, 0.2532], ["Al", 0.4837, 0.6925, 0.3801], ["Al", 0.7729, 0.436, 0.7824], ["O", 0.1804, 0.4838, 0.4095], ["O", 0.2464, 0.5802, 0.2191], ["Zn", 0.3655, 0.1042, 0.9839], ["O", 0.2164, 0.9129, 0.7486], ["Al", 0.9444, 0.0523, 0.2698], ["O", 0.8525, 0.9724, 0.1766], ["O", 0.4398, 0.9816, 0.6565], ["O", 0.8547, 0.7469, 0.2514], ["Al", 0.7953, 0.278, 0.3786], ["O", 0.2235, 0.5518, 0.6567], ["Al", 0.0073, 0.5549, 0.6974], ["Zn", 0.1255, 0.9645, 0.1489], ["Al", 0.1131, 0.5019, 0.1827], ["Al", 0.9518, 0.7686, 0.8375], ["Al", 0.8288, 0.736, 0.4105], ["O", 0.8382, 0.507, 0.1405], ["Al", 0.7291, 0.4722, 0.048], ["O", 0.3424, 0.1574, 0.8216], ["O", 0.7905, 0.7676, 0.5604], ["O", 0.6202, 0.3694, 0.0641], ["O", 0.1976, 0.1102, 0.6273], ["O", 0.8426, 0.1419, 0.332], ["O", 0.4657, 0.526, 0.6393], ["O", 0.0241, 0.9925, 0.0088], ["Al", 0.9278, 0.8075, 0.6107], ["Al", 0.387, 0.6119, 0.9864], ["O", 0.3414, 0.181, 0.4295], ["O", 0.6698, 0.7969, 0.1223], ["O", 0.1438, 0.3108, 0.7782], ["O", 0.4922, 0.8259, 0.4577], ["Al", 0.2023, 0.1739, 0.7644], ["O", 0.1724, 0.7989, 0.1397], ["O", 0.0543, 0.5977, 0.074], ["O", 0.252, 0.66, 0.9424], ["O", 0.5857, 0.7309, 0.6557], ["O", 0.6602, 0.6088, 0.0291], ["O", 0.8719, 0.494, 0.6914], ["O", 0.6887, 0.3838, 0.3168], ["O", 0.1896, 0.4066, 0.0805], ["O", 0.4687, 0.6113, 0.8573], ["Al", 0.3109, 0.4991, 0.3377], ["O", 0.9757, 0.7415, 0.4629], ["Al", 0.0897, 0.855, 0.4307], ["O", 0.6499, 0.5204, 0.7522], ["Al", 0.1486, 0.9463, 0.8905], ["Al", 0.5182, 0.0378, 0.1996], ["O", 0.3732, 0.7772, 0.2979], ["O", 0.7413, 0.2971, 0.7304], ["O", 0.8097, 0.437, 0.9256], ["O", 0.5662, 0.6093, 0.27], ["Al", 0.3261, 0.3539, 0.1243], ["O", 0.7109, 0.828, 0.3786], ["O", 0.0179, 0.5663, 0.2953], ["O", 0.5003, 0.1835, 0.238], ["O", 0.0402, 0.9089, 0.5706], ["O", 0.378, 0.5915, 0.4377], ["Zn", 0.4066, 0.8732, 0.0086], ["Al", 0.5714, 0.0439, 0.6526], ["Al", 0.3625, 0.8747, 0.7218], ["O", 0.0585, 0.5267, 0.839], ["Al", 0.6608, 0.2937, 0.5987], ["O", 0.0516, 0.1204, 0.1908], ["Al", 0.5382, 0.7386, 0.7991], ["Al", 0.7383, 0.7462, 0.9899], ["Al", 0.1349, 0.7131, 0.0224], ["O", 0.646, 0.9946, 0.2585], ["O", 0.9114, 0.3577, 0.4244], ["O", 0.8684, 0.6888, 0.9324], ["Al", 0.3595, 0.1612, 0.2903], ["Al", 0.5768, 0.6786, 0.135], ["O", 0.1667, 0.7292, 0.3836], ["O", 0.6498, 0.9762, 0.5452], ["Al", 0.6381, 0.8223, 0.5219], ["O", 0.0003, 0.7058, 0.7075], ["Zn", 0.9398, 0.5388, 0.9679], ["Zn", 0.7586, 0.1611, 0.8203], ["Zn", 0.5585, 0.3339, 0.2313], ["O", 0.3899, 0.3977, 0.2596], ["Al", 0.3712, 0.8989, 0.3962], ["Al", 0.8813, 0.5988, 0.244], ["O", 0.7974, 0.8959, 0.9602], ["O", 0.1018, 0.0863, 0.8359], ["Zn", 0.2225, 0.6584, 0.7808], ["Al", 0.1727, 0.9658, 0.6085], ["O", 0.6029, 0.6339, 0.4679], ["O", 0.8756, 0.8722, 0.7493], ["O", 0.2396, 0.9174, 0.4782]]}, "run_times": ["r²SCAN and HSE06 on the channel in our DFT code, 2 runs (3 to 12 atoms): 22 to 28 s each on 16 vCPUs (AMD EPYC, Intel Xeon).", "melt and quench of the film with PET-MAD, 16 runs (156 atoms): 2,107 to 2,993 s each on 4 vCPUs (AMD EPYC).", "relaxation of the sheet on the film with PET-MAD and D3, 16 runs (192 atoms): 374 to 849 s each on 4 vCPUs (AMD EPYC).", "r²SCAN+rVV10 relaxation of the stack in our DFT code, 16 runs (192 atoms): 47 to 209 s each on 16 vCPUs (AMD EPYC, Intel Xeon).", "melt, quench and vibrations of the glass with PET-MAD, on its energy's gradient, 6 runs (132 atoms): 2,473 to 5,121 s each on 4 vCPUs (AMD EPYC, Intel Xeon).", "r²SCAN relaxation of the glass in our DFT code, 6 runs (132 atoms): 145 to 935 s each on 16 vCPUs (AMD EPYC, Intel Xeon).", "levels of the glass in our DFT code, once with HSE06 and twice with dielectric-dependent PBE0, 6 runs (132 atoms): 199 to 347 s each on 16 vCPUs (AMD EPYC, Intel Xeon)."]}